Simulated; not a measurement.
{"formula": "CaCoSi", "space_group": "P4/nmm", "property": "vacancy", "of": {"defect": "Ca vacancy", "charge": 0}, "method": {"name": "r²SCAN+rVV10 supercell, relaxed in a fixed cell", "program": "dft", "known_error": "In 25 pure metals the vacancy's energy was 0.3 eV from the measured one on average and up to 1.1 eV off; no alloy or metallic compound was checked, and of magnetic compounds only two oxides, whose O vacancies were 0.3 and 0.9 eV too high."}, "notes": ["It is in a supercell of 48 atoms that repeats every 10.8 Å.", "In the compound the chemical potential of Ca is at most its element's, and wherever it is lower, the vacancy costs less by as much.", "The remaining notes are on the crystal's structure and ground state.", "r²SCAN puts the magnetic metals Cr, Fe and Co too low in energy beside many of their compounds, so one that has been made can seem unstable, most of all where that element is among its competing phases."], "caution": "Some of these results are doubtful; see the notes after them.", "structure": {"origin_choice": 2, "cell": {"a": 3.861, "c": 7.549}, "sites": [["Ca", "2c", 0.25, 0.25, 0.3159], ["Co", "2a", 0.75, 0.25, 0], ["Si", "2c", 0.25, 0.25, 0.845]], "relaxed_in": "r²SCAN+rVV10", "starting_structure": "a calculated one from the Materials Project"}, "values": {"formation_energy_with_its_atom_put_in_its_element_eV": 2.63, "the_same_with_no_atom_moved_eV": 2.67, "element_as": "fcc Ca (space group Fm-3m)", "change_of_net_moment_muB": 0.0}, "ground_state": {"method": "r²SCAN+rVV10", "program": "dft", "energy_above_hull_meV_per_atom": 19, "magnetic_order": "none"}, "notes_on_the_results": {"notes": ["The energy with no atom moved is rough, since it adds the gain by relaxing as found on the relaxation's coarser k-points.", "Relaxing moves the nearest atoms: 5 Si by 0.01 Å inwards on average; 4 Co by under 0.01 Å.", "The final run's finer k-points raised the vacancy's energy by 0.09 eV, which is included. A learned potential (PET-OMat) gave DFT its first guess, and found no other low minimum by pushing the atoms around this vacancy."]}, "run_times": {"this_property": ["The learned potential PET-OMat, relaxations of a supercell with a vacancy (47 atoms, 1 defect position): 32 s on 16 vCPUs (AMD EPYC).", "r²SCAN+rVV10 relaxation in a fixed cell, 2 runs (16 k-points, 4 steps): 20 s (48 atoms) and 21 s (47 atoms) on 16 vCPUs (AMD EPYC).", "r²SCAN+rVV10 single point, 4 runs (47 atoms): from 17 s (16 k-points) to 81 s (192 k-points) on 16 vCPUs (AMD EPYC), summing to 3.3 min.", "r²SCAN+rVV10 single point, 2 runs (6 atoms): 4 s (128 k-points) and 17 s (1,536 k-points) on 4 vCPUs (AMD EPYC).", "Together these used 74 vCPU-minutes.", "Its runs, timed or not, include those on the perfect crystal, but not any shared ones behind its element's energy."]}}